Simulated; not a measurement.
{"title": "Electromigration barriers: the Cu adatom on Cu(210)", "crystal": {"formula": "Cu", "structure": "fcc", "space group": "Fm-3m (225)", "r²SCAN conventional cell's edges in Å, and its angles": [3.576, 3.576, 3.576, 90.0, 90.0, 90.0]}, "face": "An ideal cut, bare and relaxed, with no search for a reconstruction.", "method": "Plane-wave PAW DFT, in a periodic slab of 96 atoms, 8.7 Å thick, with its lowest layers held, about 15 Å of vacuum and a dipole correction, at the perfect crystal's lattice at 0 K, with no spin–orbit coupling or zero-point energy. The learned potential PET-MAD proposed the starting structures, and gives none of the values. Structures and vibrations are r²SCAN's, without spin, with 0.25 eV of Gaussian smearing and k-points about 0.22 Å⁻¹ apart. Energies are single points on an interpolated mesh that is twice as fine, extrapolated from 0.15 eV of smearing to none, each with a search for lower electronic and magnetic states at 0.29 Å⁻¹. PBEsol and RPBE take those structures, scaled to their own volumes of the crystal. The smooth cutoff's middle is 450 eV in r²SCAN and 360 eV in the others.", "lab_check": "This method missed its lab check. The main method differed from 11 measured barriers of a metal's own adatom, on faces of Al, Cu, Ir, Rh and W, by 22% on average (9 too high), and gave no value for 1 more. Our limit for passing is 20%. Vacancies, formation energies and compounds' faces are unchecked.", "our_tests": "In r²SCAN, on pure metals, larger slabs moved 47 defects' easiest barriers on average by 5% of their mean size (0.29 eV at most, and 8 by over 10%), their formation energies by 10% (0.22 eV, and 22), and 39 activation energies by 4% (0.28 eV, and 7). Denser k-points moved barriers and activation energies by under 1% on average, and δD's prefactor by up to twofold. Compounds' faces weren't tested so. A search can miss a lower form or route. ", "about": "As this defect travels it carries 1 Cu atom with it. A migration barrier is the highest saddle of the lowest route found on which the defect advances without end, over the lowest form that has the same atoms, which needn't lie on that route. How much it carries depends on its number too, so the activation energy adds its formation energy, with atoms taken from or given to the bulk. δD is its number per area in equilibrium, with its vibrations' entropy, times its diffusion coefficient and an atom's volume, on a terrace with no steps or thermal expansion. Neither δD nor the activation energy is given where it forms for under 0.15 eV in this slab, since a face with so cheap a defect wouldn't stay as it was cut. Rates are from classical harmonic transition-state theory, with the forms in equilibrium with each other, and are poor for barriers under about 0.15 eV. All methods use r²SCAN's vibrations of all the free atoms, in which any mode under 0.5 THz counts as that, but for a saddle's unstable one. Diffusion is that of a walk on the listed hops. A hop with no prefactor of its own takes that of r²SCAN's limiting one, and a form with no vibrations of its own takes the entropy of r²SCAN's lowest. The walk's count of parallel paths can be threefold off. The temperatures stand for a working chip, an accelerated test and the hottest step in making its wiring, at zero pressure. The current's force isn't calculated here. Lengths are in Å, volumes in Å³, charges in e and moments in μB. Bader charges are rough, and are left out where the program found their basins unstable.", "search": {"about": "The potential tried the extra atom's hops, alone and in exchange with a neighbour. The defect could have at most two further misplaced atoms or empty sites, within about 5 Å, and no deeper than 1.6 Å. That width left out its displaced neighbours. It sought no saddle over 7 eV. r²SCAN screened the likely hops by single points, and refined the lowest routes by climbing-image elastic bands.", "on the potential": {"forms": 3, "elastic bands": 38}, "in r²SCAN": {"single points": 9, "relaxations": 1, "elastic bands": 3}}, "formation energy of its lowest form, eV": {"r²SCAN": 0.01, "PBEsol": 0.01, "RPBE": -0.01, "spread": "0.02 eV"}, "supercell": [[7.1513, -7.9954, 0.0], [7.1513, 7.9954, 0.0], [0.0, 0.0, 24.0]], "top layers of the clean face, in r²SCAN": {"Cu": {"mean Bader charge": -0.01}}, "forms, with energies over each method's lowest": [{"form": 1, "energy, eV": {"r²SCAN": 0.0, "PBEsol": 0.0, "RPBE": 0.0}, "in r²SCAN": {"parts": [{"part": "Cu adatom", "height over the top": 0.75, "straight beneath": "Cu, 7.8 down", "neighbours": {"Cu": "1 at 2.38, 2 at 2.44, 3 at 2.48"}, "Bader charge": -0.05}], "structure": {"elements, in order": "Cu97", "positions": [[1.7878, 1.5991, 6.5], [0.0, 0.0, 7.2995], [3.5757, 2.3986, 8.0991], [1.7878, 0.7995, 8.8986], [8.9391, -4.7972, 9.6982], [5.3635, 1.5991, 6.5], [3.5757, 0.0, 7.2995], [7.1513, 2.3986, 8.0991], [5.3635, 0.7995, 8.8986], [5.3635, 3.1982, 9.6982], [7.1513, 5.5968, 6.5], [5.3635, 3.9977, 7.2995], [1.7878, -1.5991, 8.0991], [7.1513, 4.7972, 8.8986], [7.1513, 7.1959, 9.6982], [7.1513, -2.3986, 6.5], [5.3635, -3.9977, 7.2995], [8.9391, -1.5991, 8.0991], [7.1513, -3.1982, 8.8986], [7.1513, -0.7995, 9.6982], [8.9391, 1.5991, 6.5], [7.1513, 0.0, 7.2995], [10.727, 2.3986, 8.0991], [8.9391, 0.7995, 8.8986], [8.9391, 3.1982, 9.6982], [3.5757, -2.3986, 6.5], [8.9391, 3.9977, 7.2995], [5.3635, -1.5991, 8.0991], [3.5757, -3.1982, 8.8986], [3.5757, -0.7995, 9.6982], [10.727, -2.3986, 6.5], [8.9391, -3.9977, 7.2995], [12.5148, -1.5991, 8.0991], [10.727, -3.1982, 8.8986], [10.727, -0.7995, 9.6982], [12.5148, 1.5991, 6.5], [10.727, 0.0, 7.2995], [7.1513, -5.5968, 8.0991], [12.5148, 0.7995, 8.8986], [5.3635, -4.7972, 9.6982], [3.5756, 1.6013, 10.5003], [1.7855, 0.004, 11.3], [8.9314, -5.587, 12.0975], [3.5753, 0.8086, 12.8797], [3.5755, 3.2152, 13.6587], [1.7506, 1.5869, 14.5202], [7.1333, -7.9959, 15.1706], [7.1523, 1.6008, 10.5045], [5.3655, 0.0043, 11.3004], [5.3709, 2.4083, 12.0977], [7.1514, 0.8142, 12.893], [7.1536, 3.1871, 13.7323], [5.4001, 1.587, 14.5206], [3.5754, 0.0433, 15.1985], [8.9412, 5.6001, 10.5049], [7.1532, 4.0043, 11.2956], [7.1515, 6.4114, 12.0971], [8.9389, 4.8166, 12.8903], [1.7896, -0.8166, 13.7467], [7.1412, 5.5902, 14.4955], [5.3572, 3.9935, 15.1866], [8.9393, -2.3946, 10.4999], [7.1492, -3.9908, 11.2953], [7.1507, -1.584, 12.0976], [8.9292, -3.1763, 12.8859], [8.9442, -0.8186, 13.7376], [7.1613, -2.4049, 14.4961], [5.3641, -3.9747, 15.1633], [10.727, 1.6024, 10.5037], [8.94, 0.0044, 11.299], [8.9398, 2.4124, 12.0971], [10.7267, 0.8181, 12.8887], [10.7271, 3.1834, 13.7401], [8.937, 1.6009, 14.4922], [7.1689, -0.0001, 15.1716], [5.3615, -2.3953, 10.505], [3.5757, -3.9906, 11.3002], [3.5757, -1.5829, 12.1041], [5.3638, -3.1787, 12.8909], [5.3615, -0.8164, 13.7469], [3.5756, -2.3884, 14.4971], [8.9387, 4.0211, 15.1629], [5.3633, 5.6006, 10.4997], [10.7269, -3.989, 11.2903], [10.7267, -1.5902, 12.1043], [5.373, 4.8189, 12.8859], [12.5093, -0.8188, 13.7371], [10.7269, -2.3996, 14.5124], [8.9451, -4.0016, 15.1863], [7.1503, -6.3944, 10.5041], [12.5134, 0.0044, 11.2985], [5.3628, -5.5829, 12.0971], [7.151, -7.1813, 12.8922], [7.1489, -4.808, 13.7321], [12.5173, 1.6007, 14.4921], [10.7271, 0.0222, 15.1643], [3.5755, 2.4243, 15.9031]]}}}], "hops, with energies likewise": [{"hop": 1, "from form": 1, "to form": 1, "moves": ["Cu goes 2.49 Å, from Cu's site to off the sites", "Cu goes 2.49 Å, from off the sites to Cu's site"], "saddle, eV": {"r²SCAN": 0.75, "PBEsol": 0.77, "RPBE": 0.61}, "r²SCAN Vineyard prefactor from form 1, THz": 32.0}, {"hop": 2, "from form": 1, "to form": 1, "moves": ["Cu goes 2.53 Å, from off the sites to Cu's site", "Cu goes 2.51 Å, from Cu's site to off the sites"], "saddle, eV": {"r²SCAN": 0.88, "PBEsol": 0.91, "RPBE": 0.76}, "r²SCAN Vineyard prefactor from form 1, THz": 25.0}], "directions": {"along [001]": {"the hops in one period of r²SCAN's route, each in some orientation and sense": [1], "limiting hop": {"r²SCAN": 1, "PBEsol": 1, "RPBE": 1}, "migration barrier, eV": {"r²SCAN": 0.75, "PBEsol": 0.77, "RPBE": 0.61, "spread": "0.16 eV, or 23% of their mean size"}, "rates": {"r²SCAN unstable mode, i THz": 1.2, "r²SCAN Vineyard prefactor from form 1, in the fixed cell, THz": 32.0, "log10 of the passages over one such saddle each way, per second, over the number of defects in the lowest form": {"100 °C": {"r²SCAN": 3.4, "PBEsol": 3.0, "RPBE": 5.2, "spread": 2.2}, "300 °C": {"r²SCAN": 6.9, "PBEsol": 6.7, "RPBE": 8.1, "spread": 1.4}, "400 °C": {"r²SCAN": 7.9, "PBEsol": 7.7, "RPBE": 8.9, "spread": 1.2}}}, "log10 of the defect's own diffusion coefficient at 300 °C, in cm²/s": {"r²SCAN": -7.9, "PBEsol": -8.2, "RPBE": -6.8}, "limiting saddle, in r²SCAN": {"moving atoms": [{"element": "Cu", "off the straight line": 0.43, "neighbours": {"Cu": "1 at 2.31, 1 at 2.42, 1 at 2.48, 1 at 2.50, 1 at 2.55"}, "Bader charge": -0.03}, {"element": "Cu", "off the straight line": 0.43, "neighbours": {"Cu": "1 at 2.31, 1 at 2.42, 1 at 2.48, 1 at 2.50, 1 at 2.55"}, "Bader charge": -0.03}], "structure": {"elements, in order": "Cu97", "positions": [[1.7878, 1.5991, 6.5], [0.0, 0.0, 7.2995], [3.5757, 2.3986, 8.0991], [1.7878, 0.7995, 8.8986], [8.9391, -4.7972, 9.6982], [5.3635, 1.5991, 6.5], [3.5757, 0.0, 7.2995], [7.1513, 2.3986, 8.0991], [5.3635, 0.7995, 8.8986], [5.3635, 3.1982, 9.6982], [7.1513, 5.5968, 6.5], [5.3635, 3.9977, 7.2995], [1.7878, -1.5991, 8.0991], [7.1513, 4.7972, 8.8986], [7.1513, 7.1959, 9.6982], [7.1513, -2.3986, 6.5], [5.3635, -3.9977, 7.2995], [8.9391, -1.5991, 8.0991], [7.1513, -3.1982, 8.8986], [7.1513, -0.7995, 9.6982], [8.9391, 1.5991, 6.5], [7.1513, 0.0, 7.2995], [10.727, 2.3986, 8.0991], [8.9391, 0.7995, 8.8986], [8.9391, 3.1982, 9.6982], [3.5757, -2.3986, 6.5], [8.9391, 3.9977, 7.2995], [5.3635, -1.5991, 8.0991], [3.5757, -3.1982, 8.8986], [3.5757, -0.7995, 9.6982], [10.727, -2.3986, 6.5], [8.9391, -3.9977, 7.2995], [12.5148, -1.5991, 8.0991], [10.727, -3.1982, 8.8986], [10.727, -0.7995, 9.6982], [12.5148, 1.5991, 6.5], [10.727, 0.0, 7.2995], [7.1513, -5.5968, 8.0991], [12.5148, 0.7995, 8.8986], [5.3635, -4.7972, 9.6982], [3.5809, 1.5995, 10.5011], [1.7878, 0.0021, 11.2923], [8.9391, -5.5909, 12.0789], [3.575, 0.807, 12.8812], [3.607, 3.1938, 13.5981], [1.7879, 1.6733, 14.528], [7.1804, -7.9332, 15.1807], [7.1559, 1.5991, 10.5045], [5.3717, -0.0027, 11.3037], [5.3865, 2.4065, 12.082], [7.1445, 0.8228, 12.902], [7.1453, 3.1928, 13.7459], [5.342, 1.6188, 14.5194], [3.5467, 0.062, 15.1807], [8.9391, 5.5995, 10.5053], [7.1564, 4.0066, 11.2982], [7.1516, 6.4132, 12.1026], [8.9391, 4.823, 12.8959], [1.7878, -0.7911, 13.7373], [7.1582, 5.6119, 14.5063], [5.3398, 4.0239, 15.1842], [8.9391, -2.3895, 10.5033], [7.1501, -3.9818, 11.2783], [7.1569, -1.5952, 12.1295], [8.9391, -3.2042, 12.915], [8.9391, -0.8213, 13.7365], [7.1994, -2.4397, 14.5416], [5.3872, -3.9717, 15.1843], [10.7224, 1.5991, 10.5045], [8.9391, 0.0056, 11.3064], [8.9391, 2.4143, 12.1026], [10.7338, 0.8228, 12.902], [10.733, 3.1927, 13.7458], [8.9392, 1.6024, 14.4935], [7.1557, 0.0116, 15.163], [5.3646, -2.3921, 10.5033], [3.5706, -3.9888, 11.2982], [3.5753, -1.5822, 12.1026], [5.3499, -3.1654, 12.8905], [5.3601, -0.8147, 13.7674], [3.5689, -2.3836, 14.5063], [8.9392, 4.0185, 15.1648], [5.3624, 5.6033, 10.5032], [10.7281, -3.9817, 11.2782], [10.7213, -1.5952, 12.1295], [5.3771, 4.83, 12.8905], [12.5182, -0.8148, 13.7674], [10.6787, -2.4397, 14.5417], [7.7268, -4.5839, 15.8124], [7.146, -6.3959, 10.5011], [12.5066, -0.0027, 11.3037], [5.3405, -5.5889, 12.082], [7.152, -7.1885, 12.8811], [7.1199, -4.8018, 13.5983], [12.5361, 1.6186, 14.5194], [10.7225, 0.0114, 15.1629], [3.0002, 3.4116, 15.8122]]}}}, "across [001]": {"the hops in one period of r²SCAN's route, each in some orientation and sense": [2], "limiting hop": {"r²SCAN": 2, "PBEsol": 2, "RPBE": 2}, "migration barrier, eV": {"r²SCAN": 0.88, "PBEsol": 0.91, "RPBE": 0.76, "spread": "0.16 eV, or 19% of their mean size"}, "rates": {"r²SCAN unstable mode, i THz": 1.9, "r²SCAN Vineyard prefactor from form 1, in the fixed cell, THz": 25.0, "log10 of the passages over one such saddle each way, per second, over the number of defects in the lowest form": {"100 °C": {"r²SCAN": 1.4, "PBEsol": 1.0, "RPBE": 3.2, "spread": 2.2}, "300 °C": {"r²SCAN": 5.6, "PBEsol": 5.4, "RPBE": 6.7, "spread": 1.3}, "400 °C": {"r²SCAN": 6.8, "PBEsol": 6.6, "RPBE": 7.7, "spread": 1.1}}}, "log10 of the defect's own diffusion coefficient at 300 °C, in cm²/s": {"r²SCAN": -8.9, "PBEsol": -9.1, "RPBE": -7.7}, "limiting saddle, in r²SCAN": {"moving atoms": [{"element": "Cu", "off the straight line": 0.04, "neighbours": {"Cu": "2 at 2.31, 1 at 2.44, 1 at 2.54, 1 at 2.64"}, "Bader charge": 0.01}, {"element": "Cu", "off the straight line": 0.44, "neighbours": {"Cu": "1 at 2.29, 1 at 2.44, 1 at 2.47, 1 at 2.51, 1 at 2.63"}, "Bader charge": -0.02}], "structure": {"elements, in order": "Cu97", "positions": [[1.7878, 1.5991, 6.5], [0.0, 0.0, 7.2995], [3.5757, 2.3986, 8.0991], [1.7878, 0.7995, 8.8986], [8.9391, -4.7972, 9.6982], [5.3635, 1.5991, 6.5], [3.5757, 0.0, 7.2995], [7.1513, 2.3986, 8.0991], [5.3635, 0.7995, 8.8986], [5.3635, 3.1982, 9.6982], [7.1513, 5.5968, 6.5], [5.3635, 3.9977, 7.2995], [1.7878, -1.5991, 8.0991], [7.1513, 4.7972, 8.8986], [7.1513, 7.1959, 9.6982], [7.1513, -2.3986, 6.5], [5.3635, -3.9977, 7.2995], [8.9391, -1.5991, 8.0991], [7.1513, -3.1982, 8.8986], [7.1513, -0.7995, 9.6982], [8.9391, 1.5991, 6.5], [7.1513, 0.0, 7.2995], [10.727, 2.3986, 8.0991], [8.9391, 0.7995, 8.8986], [8.9391, 3.1982, 9.6982], [3.5757, -2.3986, 6.5], [8.9391, 3.9977, 7.2995], [5.3635, -1.5991, 8.0991], [3.5757, -3.1982, 8.8986], [3.5757, -0.7995, 9.6982], [10.727, -2.3986, 6.5], [8.9391, -3.9977, 7.2995], [12.5148, -1.5991, 8.0991], [10.727, -3.1982, 8.8986], [10.727, -0.7995, 9.6982], [12.5148, 1.5991, 6.5], [10.727, 0.0, 7.2995], [7.1513, -5.5968, 8.0991], [12.5148, 0.7995, 8.8986], [5.3635, -4.7972, 9.6982], [3.5778, 1.5922, 10.5283], [1.7858, 0.0219, 11.29], [8.9315, -5.6088, 12.1292], [3.5918, 0.7835, 13.0105], [3.5864, 3.1203, 13.7768], [1.5893, 1.549, 14.5065], [7.0569, -8.0248, 15.1994], [7.1568, 1.5982, 10.5007], [5.3695, 0.0081, 11.3272], [5.3786, 2.401, 12.0962], [7.2207, 0.8015, 12.869], [7.2262, 3.2365, 13.7127], [5.5902, 1.6151, 14.4398], [2.2113, -0.6471, 15.8221], [8.9395, 5.6087, 10.4984], [7.151, 4.0008, 11.2887], [7.1091, 6.3936, 12.0728], [8.95, 4.8263, 12.8651], [1.7161, -0.8036, 13.588], [7.1509, 5.6057, 14.5295], [5.3787, 3.9457, 15.1852], [8.9433, -2.4046, 10.5089], [7.1509, -3.9895, 11.3018], [7.1654, -1.5904, 12.1043], [8.9512, -3.2081, 12.9055], [8.979, -0.8323, 13.722], [7.1823, -2.4088, 14.5011], [5.329, -3.9247, 15.1646], [10.7267, 1.6089, 10.4947], [8.9588, -0.0011, 11.2852], [8.9612, 2.4216, 12.0849], [10.7288, 0.8263, 12.8882], [10.7228, 3.2185, 13.7331], [8.9637, 1.6328, 14.5005], [7.2496, -0.0152, 15.1722], [5.3676, -2.3891, 10.5038], [3.5802, -3.9722, 11.2888], [3.5898, -1.557, 12.1002], [5.3502, -3.139, 12.898], [5.3773, -0.7877, 13.7925], [3.5478, -2.3076, 14.498], [8.9788, 4.102, 15.1924], [5.3505, 5.5872, 10.5023], [10.7259, -4.0157, 11.3202], [10.7302, -1.6058, 12.0967], [5.3657, 4.7911, 12.9108], [12.4856, -0.8313, 13.7207], [10.7316, -2.4376, 14.5062], [8.9427, -4.0678, 15.1767], [7.1458, -6.387, 10.4953], [12.4918, 0.0048, 11.2793], [5.3426, -5.5612, 12.0884], [7.0744, -7.1819, 12.8595], [7.1041, -4.7875, 13.7212], [12.4943, 1.6192, 14.4982], [10.7313, 0.0092, 15.1672], [3.6143, 1.3394, 15.5916]]}}}}, "repeated in a wider and thicker slab of 180 sites, with no vibrations": {"formation energy, eV": {"r²SCAN": 0.0, "PBEsol": 0.0, "RPBE": -0.02}, "migration barrier, eV": {"along [001]": {"r²SCAN": 0.73, "PBEsol": 0.76, "RPBE": 0.6}, "across [001]": {"r²SCAN": 0.88, "PBEsol": 0.91, "RPBE": 0.75}}}, "for reference, copper's adatom on (111), calculated alike": {"migration barrier, eV": {"r²SCAN": 0.05, "PBEsol": 0.05, "RPBE": 0.05}, "activation energy, with its formation, eV": {"r²SCAN": 0.94, "PBEsol": 0.99, "RPBE": 0.75}}, "doubts": ["Some of these results are doubtful; see the notes after them."], "notes_on_the_results": {"doubts": ["In r²SCAN the Cu adatom on (210) forms for under 0.15 eV in the larger slab, so in equilibrium this face wouldn't stay as it was cut.", "In r²SCAN the Cu vacancy on (210) forms for under 0.15 eV in the larger slab, so in equilibrium this face wouldn't stay as it was cut."]}, "run_times": ["r²SCAN relaxation of the crystal, and its stresses in each functional, in the DFT code (1 atoms): 13 s on 16 vCPUs (AMD EPYC).", "r²SCAN relaxation of the clean face in the DFT code, 2 runs (12 to 15 atoms): 20 to 53 s each on 16 vCPUs (AMD EPYC, Intel Xeon).", "r²SCAN relaxation, 2 runs (96 to 180 atoms): 76 to 109 s each on 16 vCPUs (AMD EPYC).", "r²SCAN single point, with a search for lower electronic states, in the DFT code (96 atoms): 584 s on 16 vCPUs (Intel Xeon).", "PBEsol single point, with a search for lower electronic states, in the DFT code (96 atoms): 309 s on 16 vCPUs (AMD EPYC).", "RPBE single point, with a search for lower electronic states, in the DFT code (96 atoms): 902 s on 16 vCPUs (Intel Xeon).", "r²SCAN vibrations in the DFT code (96 atoms): 2,152 s on 16 vCPUs (Intel Xeon).", "search for forms and paths on a learned potential, 2 runs (97 to 181 atoms): 509 to 1,002 s each on 16 vCPUs (AMD EPYC, Intel Xeon).", "r²SCAN single points on proposed structures in the DFT code, 2 runs (97 atoms): 145 to 359 s each on 16 vCPUs (AMD EPYC).", "r²SCAN relaxation, 2 runs (97 to 181 atoms): 10 to 11 s each on one H100.", "r²SCAN climbing-image elastic band in the DFT code, 2 runs (97 atoms): 606 to 1,816 s each on 16 vCPUs (AMD EPYC, Intel Xeon).", "r²SCAN climbing-image elastic band in the DFT code, 4 runs (97 to 181 atoms): 45 to 72 s each on one H100.", "r²SCAN single point, with a search for lower electronic states, in the DFT code, 7 runs (97 to 181 atoms): 24 to 32 s each on one H100.", "PBEsol single point, with a search for lower electronic states, in the DFT code, 7 runs (97 to 181 atoms): 15 to 26 s each on one H100.", "RPBE single point, with a search for lower electronic states, in the DFT code, 7 runs (97 to 181 atoms): 16 to 24 s each on one H100.", "r²SCAN vibrations, for some of the atoms, in the DFT code, 10 runs (97 atoms): 112 to 215 s each on one H100.", "r²SCAN single point, with a search for lower electronic states, in the DFT code, in which at least one calculation stopped for want of memory (180 atoms): 545 s on 16 vCPUs (Intel Xeon).", "r²SCAN single points on proposed structures in the DFT code, 2 runs (181 atoms): 12 to 23 s each on one H100."]}